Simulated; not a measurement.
{"subject": "Segregation of H as an interstitial to the coincidence interface of Al3Sc(111) with two sheets of graphene", "series": ["Guests as interstitials at the coincidence interface of Al3Sc(111) with two sheets of graphene, in which the guest changes", "H as an interstitial at the interfaces of Al3Sc (L12), in which the other material or the faces that meet changes"], "method": "Plane-wave PAW r²SCAN+rVV10, at a cutoff of 510 eV, with no spin–orbit coupling, zero-point energy or entropy. The periodic cell has 136 sites and one guest for every 0.87 nm² of the interface, 10.0 Å from its images. Its size is fixed, and its second interface, whose atoms are held, is 15.6 Å away across the Al3Sc. The learned potential PET-MAD proposed forms at the interface from 66 starts. r²SCAN+rVV10 relaxed 6 of those forms, mostly the likeliest to be lowest. The perfect crystal, in a cell of 108 sites, was searched likewise. Throughout, the perfect crystal included, the guest is an added atom. It may prefer another sort of site, which isn't compared here. A guest beside a vacancy wasn't tried, and a large one may lie lower there. Nor was it tried on the sites of the C or inside that, where it may lie lower. Relaxations ran to 0.015 eV/Å, looser than the program's default, on 4 k-points with a Gaussian smearing of 0.25 eV. Each energy is a single point on 28 k-points, at a smearing of 0.15 eV, with a search for lower electronic states, extrapolated to no smearing. In those the program solves a few k-points and interpolates to the rest, which isn't its default, and the search's trials take a coarser mesh. The other cells' meshes are about as dense. The other methods are such single points on r²SCAN+rVV10's lowest structures, scaled to their own volume of Al3Sc: rev-vdW-DF2 (480 eV, lengths × 1.0035) and RPBE+D4 (480 eV, lengths × 0.9961). Neighbours are an element's atoms up to 1.25 times as far as its nearest. A segregation energy is a form's energy less that of the guest's lowest form in the perfect crystal, so a negative one means that the interface binds it. Whether the guest would dissolve or precipitate isn't tested.", "known_errors": "In our tests on 6 cases at interfaces, twice the area moved the lowest segregation energy by 0.04 eV on average (8% of the mean size, and at most 0.11 eV), and the change in the work of separation by 0.07 eV on average (8% of the mean size, and at most 0.18 eV). Harder searches on other potentials found a form over 0.05 eV lower, in the bulk or at the interface, in none of 20 random cases, and on the faces in 4 of 20. None of those tests had a compound wire or SiO2. An added guest in a conducting compound has many forms. ", "lab_check": "Too few measurements could be compared to pass or fail our segregation energies at interfaces. Against the only one, a loosely measured enthalpy at Al's interface with Al₂O₃, r²SCAN bound the guest too weakly, by 57% of the measured size.", "clean_interface": {"method": "r²SCAN+rVV10", "surface_cells_of_wire_and_partner": [3, 16], "angle_between_their_shortest_lattice_vectors_deg": 30.0, "wire_strain_percent": 0, "partner_principal_strains_percent": [1.8, 1.8], "wire_thickness_A": 15.6, "partner_thickness_A": 7.0, "wire_atoms_in_a_full_layer": 12, "wire_atoms_added_at_the_interface": 0, "wires_outer_layers": [{"atoms": 12, "spacing_from_the_partners_first_layer_A": 3.65}], "pairs_across_the_interface": {"Al-C": {"shortest_A": 3.61}, "Sc-C": {"shortest_A": 3.73}}, "work_of_separation_J_m2": 0.34, "work_of_parting_one_layer_within_the_wire_J_m2": 2.62, "found_by": "learned potentials' searches over translations and the number of the wire's formula units, with the lowest forms relaxed in r²SCAN+rVV10. The orientation and termination were chosen, and the interface was kept sharp."}, "in_the_perfect_crystal": [{"form": "interstitial", "r²SCAN+rVV10": {"nearest_site_of_the_clean_cell_A": 1.67, "guest_to_neighbours_A": {"Al": [1.81, 1.82], "Sc": [2.06, 2.07]}, "guest_Voronoi_volume_A3": 9.3, "largest_move_of_the_host_A": 0.14, "guest_Bader_charge_e": -1.11, "guest_Hirshfeld_moment_muB": 0.0}, "rev-vdW-DF2": {"guest_Hirshfeld_moment_muB": 0.0}, "RPBE+D4": {"guest_Hirshfeld_moment_muB": 0.0}}, {"form": "interstitial", "r²SCAN+rVV10": {"nearest_site_of_the_clean_cell_A": 1.71, "guest_to_neighbours_A": {"Al": [1.83, 1.83, 1.84], "Sc": [1.92]}, "guest_Voronoi_volume_A3": 10.0, "largest_move_of_the_host_A": 0.13, "guest_Bader_charge_e": -1.17, "guest_Hirshfeld_moment_muB": 0.0, "above_the_lowest_eV": 0.01}}], "at_the_interface": [{"form": "interstitial, 1.0 Å from the plane", "such_places_per_nm2": 3.47, "r²SCAN+rVV10": {"nearest_site_of_the_clean_cell_A": 1.77, "guest_to_neighbours_A": {"Al": [1.87, 1.88], "Sc": [2.01]}, "guest_Voronoi_volume_A3": 14.4, "largest_move_of_the_host_A": 0.15, "guest_Bader_charge_e": -0.92, "guest_Hirshfeld_moment_muB": 0.0, "segregation_energy_eV": -1.22}, "rev-vdW-DF2": {"guest_Hirshfeld_moment_muB": 0.0}, "RPBE+D4": {"guest_Hirshfeld_moment_muB": 0.0}}, {"form": "interstitial, 1.0 Å from the plane", "such_places_per_nm2": 3.47, "r²SCAN+rVV10": {"nearest_site_of_the_clean_cell_A": 1.78, "guest_to_neighbours_A": {"Al": [1.87, 1.87], "Sc": [2.02]}, "guest_Voronoi_volume_A3": 14.5, "largest_move_of_the_host_A": 0.1, "guest_Bader_charge_e": -0.92, "guest_Hirshfeld_moment_muB": 0.0, "segregation_energy_eV": -1.22}}, {"form": "interstitial, 1.0 Å from the plane", "such_places_per_nm2": 3.47, "r²SCAN+rVV10": {"nearest_site_of_the_clean_cell_A": 1.8, "guest_to_neighbours_A": {"Al": [1.87, 1.88], "Sc": [2.01]}, "guest_Voronoi_volume_A3": 14.4, "largest_move_of_the_host_A": 0.27, "guest_Bader_charge_e": -0.92, "guest_Hirshfeld_moment_muB": 0.0, "segregation_energy_eV": -1.22}}, {"form": "interstitial, 1.0 Å from the plane", "such_places_per_nm2": 3.47, "r²SCAN+rVV10": {"nearest_site_of_the_clean_cell_A": 1.75, "guest_to_neighbours_A": {"Al": [1.85, 1.86], "Sc": [2.02]}, "guest_Voronoi_volume_A3": 14.4, "largest_move_of_the_host_A": 0.12, "guest_Bader_charge_e": -0.95, "guest_Hirshfeld_moment_muB": 0.0, "segregation_energy_eV": -1.11}}, {"form": "interstitial, 1.0 Å from the plane", "such_places_per_nm2": 3.47, "r²SCAN+rVV10": {"nearest_site_of_the_clean_cell_A": 1.75, "guest_to_neighbours_A": {"Al": [1.85, 1.86], "Sc": [2.02]}, "guest_Voronoi_volume_A3": 14.3, "largest_move_of_the_host_A": 0.11, "guest_Bader_charge_e": -0.95, "guest_Hirshfeld_moment_muB": 0.0, "segregation_energy_eV": -1.11}}, {"form": "interstitial, 1.0 Å from the plane", "such_places_per_nm2": 3.47, "r²SCAN+rVV10": {"nearest_site_of_the_clean_cell_A": 1.74, "guest_to_neighbours_A": {"Al": [1.85, 1.85], "Sc": [2.03]}, "guest_Voronoi_volume_A3": 14.3, "largest_move_of_the_host_A": 0.13, "guest_Bader_charge_e": -0.95, "guest_Hirshfeld_moment_muB": 0.0, "segregation_energy_eV": -1.1}}], "lowest_form": {"segregation_energy_eV": {"r²SCAN+rVV10": -1.22, "rev-vdW-DF2": -1.11, "RPBE+D4": -1.1}, "agreement": "The methods agree on the sign. In r²SCAN+rVV10, rev-vdW-DF2 and RPBE+D4 the interface binds the guest. They span 0.12 eV, or 10% of the largest."}, "cohesion": {"method": "The cell is parted between its two materials by 13 Å of vacuum, with a dipole correction, and relaxed. The change in the work of separation is the guest's energy on the faces less that in its lowest form at the interface (Rice and Wang's measure), so a positive one strengthens it and a negative one embrittles it. This is ideal brittle parting, with no plasticity, and it matters only as far as the guest gathers there. r²SCAN+rVV10 relaxed 3 of the potential's forms on the faces. The two materials stay joined at the cell's second interface.", "lab_check": "This sort missed its lab check, of the sign of a guest's effect on adhesion. With the guest in the lowest form that counted on either face, r²SCAN (in some cases r²SCAN+rVV10) had the right sign in 12 of 13 cases where it lowers a measured adhesion, and in 6 of 11 where it raises one (3 of 11 before we found values on oxides' faces unsound, and stopped counting them). With the guest kept on the wire's face those were 9 of 13 and 9 of 11. Most of the measurements are loose, and a bare face can be far more reactive than a real one.", "with_the_guest_on_the_face_of_the_wire": {"form": "added, 0.8 Å beyond the outermost plane of the face of Al3Sc", "r²SCAN+rVV10": {"guest_to_neighbours_A": {"Al": [1.88, 1.88], "Sc": [2.02]}, "largest_move_of_the_host_A": 0.3, "guest_Bader_charge_e": -0.92, "guest_Hirshfeld_moment_muB": 0.0, "change_in_work_function_eV": -0.06, "segregation_energy_eV": -1.2}, "rev-vdW-DF2": {"guest_Hirshfeld_moment_muB": 0.0}, "RPBE+D4": {"guest_Hirshfeld_moment_muB": 0.0}, "change_in_work_of_separation_eV_per_guest": {"r²SCAN+rVV10": 0.02, "rev-vdW-DF2": 0.02, "RPBE+D4": 0.0}, "at_this_coverage": {"r²SCAN+rVV10": {"J_m2": 0.0, "percent_of_the_clean_work": 1.1}}, "agreement": "In r²SCAN+rVV10, rev-vdW-DF2 and RPBE+D4 the value is within 0.05 eV of zero."}, "with_the_guest_on_the_face_of_the_other_material": {"form": "added, 1.5 Å beyond the outermost plane of the face of C", "r²SCAN+rVV10": {"guest_to_neighbours_A": {"C": [1.12]}, "largest_move_of_the_host_A": 0.42, "guest_Bader_charge_e": 0.04, "guest_Hirshfeld_moment_muB": 0.06, "change_in_work_function_eV": -0.21, "segregation_energy_eV": 0.68}, "rev-vdW-DF2": {"guest_Hirshfeld_moment_muB": 0.01}, "RPBE+D4": {"guest_Hirshfeld_moment_muB": 0.04}, "change_in_work_of_separation_eV_per_guest": {"r²SCAN+rVV10": 1.9, "rev-vdW-DF2": 1.87, "RPBE+D4": 1.98}, "at_this_coverage": {"r²SCAN+rVV10": {"J_m2": 0.35, "percent_of_the_clean_work": 103.5}}, "agreement": "The methods agree on the sign. In r²SCAN+rVV10, rev-vdW-DF2 and RPBE+D4 it raises the work of this parting, which isn't the easiest. They span 0.11 eV, or 6% of the largest."}}, "structure": {"about": "The lowest form at the interface, relaxed in r²SCAN+rVV10, in Å, from the guest outwards. The interface is normal to z.", "cell": [[8.655, 4.997, 0.0], [-8.655, 4.997, 0.0], [0.0, 0.0, 22.606]], "atoms": "H 0.00 0.00 0.00; Al -0.17 1.65 -0.85; Al 1.35 -0.99 -0.86; Sc -1.55 -0.90 -0.92; C 0.03 -0.86 2.81; C 0.75 0.39 2.81; C -1.42 -0.86 2.80; C 0.03 1.64 2.81; Al 2.77 1.59 -0.84; Al -3.01 1.60 -0.82; Al -0.11 -3.42 -0.81; C -2.14 0.39 2.80; C -1.42 1.64 2.81; C 2.19 0.39 2.81; C 0.75 -2.11 2.82; Sc 1.33 0.75 -3.33; Al -1.56 0.78 -3.24; Al -0.09 -1.77 -3.23; C -2.14 -2.11 2.80; C 0.75 2.89 2.82; C 2.91 -0.86 2.81; C 2.19 -2.11 2.82; C 2.91 1.64 2.82; C 0.03 -3.36 2.82; Sc 1.31 4.07 -0.97; Sc 4.19 -0.92 -0.97; Al -1.58 4.07 -0.80; C -2.14 2.89 2.81; C -3.58 0.39 2.81; C 2.19 2.89 2.83; C -1.42 -3.36 2.81; Al -0.13 3.25 -3.29; Al -4.46 -0.95 -0.81; Al 2.77 -1.77 -3.28; Al -3.01 -1.76 -3.24; C 0.03 4.14 2.82; C -3.58 -2.11 2.81; C -1.42 4.14 2.81; C -4.30 -0.86 2.82; C 4.35 -0.86 2.80; Al 2.79 3.23 -3.25; Al 4.21 0.77 -3.26; C -3.58 2.89 2.81; C -4.30 1.64 2.82; C 4.35 1.64 2.81; Al -2.98 3.23 -3.25; Al 1.33 -4.22 -3.26; Sc -4.45 0.74 -3.33; Al -0.11 -0.09 -5.65; C 5.07 0.39 2.81; Al 5.61 1.59 -0.82; Al -5.91 1.58 -0.81; C -0.82 0.31 6.14; C -0.10 -0.94 6.14; Al 1.33 2.41 -5.66; Al 2.78 -0.09 -5.66; Sc -1.55 2.40 -5.64; C -0.10 1.56 6.15; Sc 1.33 -2.59 -5.64; C 1.34 -0.94 6.15; Al -3.00 -0.09 -5.66; Al -1.55 -2.59 -5.65; C -5.74 -0.86 2.83; C 1.34 1.56 6.15; C 2.06 0.31 6.15; C -2.26 0.31 6.14; C -0.82 -2.19 6.14; C -5.74 1.64 2.82; C -0.82 2.81 6.16; C 2.06 -2.19 6.16; C -2.98 -0.94 6.14; C -2.26 -2.19 6.14; C -2.99 1.56 6.15; C -0.10 -3.44 6.15; C -6.47 0.39 2.83; C 2.06 2.81 6.16; C 3.51 0.31 6.16; C 6.52 0.39 2.81; C -2.26 2.81 6.16; C 1.34 -3.44 6.16; C -0.10 4.06 6.16; C 3.51 -2.19 6.16; Sc 4.22 2.41 -5.64; Al -0.11 4.91 -5.66; C 1.34 4.06 6.16; C 4.23 -0.94 6.15; Al -4.44 2.41 -5.66; C 3.51 2.81 6.16; C 4.23 1.56 6.16; C -4.43 -0.94 6.15; C -4.43 1.56 6.15; Sc 7.09 0.74 -3.33; Al 5.66 -0.09 -5.66; C -5.15 0.31 6.15; Al -5.88 -0.09 -5.66; Al -0.11 1.57 -8.01; Al 1.34 -0.93 -8.01; Sc -1.55 -0.93 -8.02; C -7.91 0.39 2.83; C 5.67 -0.94 6.16; C 5.67 1.56 6.15; Al 2.78 1.57 -8.01; Al -2.99 1.57 -8.01; Al -0.11 -3.42 -8.01; C 6.39 0.31 6.15; C -6.59 0.31 6.16; Sc 1.34 4.07 -8.02; Sc 4.22 -0.93 -8.02; Al -1.55 4.07 -8.01; Al -4.44 -0.93 -8.01; Al -0.13 -0.12 9.77; Al 5.66 1.57 -8.01; C 7.83 0.31 6.15; Al -5.88 1.57 -8.01; Al 1.34 2.42 9.76; Al 2.81 -0.12 9.76; Al -2.96 -0.12 9.77; Al -1.54 -2.57 9.77; Sc -1.54 2.39 9.90; Sc 1.34 -2.60 9.90; Sc 1.34 0.73 -10.35; Al -1.55 0.70 -10.41; Al -0.12 -1.75 -10.41; Al -0.08 3.25 -10.41; Al -0.08 4.87 9.76; Al 2.80 -1.75 -10.41; Al -2.97 -1.75 -10.40; Al -4.43 2.42 9.76; Sc 4.23 2.39 9.90; Al 2.76 3.25 -10.41; Al 4.22 0.70 -10.41; Al 5.65 -0.12 9.76; Sc -4.43 0.73 -10.35; Al -3.01 3.25 -10.41; Al -5.90 -0.12 9.76; Sc 7.11 0.73 -10.35; Al -7.32 0.71 -10.41"}, "run_times": ["r²SCAN+rVV10 stresses of the perfect crystal, for its lattice, in the DFT code (4 atoms): 7 s on 16 vCPUs (AMD EPYC).", "relaxations with the learned potential PET-MAD, which propose the guest's sites, 4 runs (108 to 136 atoms): 156 to 349 s each on 16 vCPUs (AMD EPYC, Intel Xeon).", "r²SCAN+rVV10 relaxation, 18 runs (108 to 137 atoms): 88 to 1,747 s each on 8 vCPUs (AMD EPYC, Intel Xeon).", "r²SCAN+rVV10 single point, with a search for lower electronic states, in the DFT code, 3 runs (108 to 109 atoms): 267 to 379 s each on 8 vCPUs (AMD EPYC).", "rev-vdW-DF2 stresses of the perfect crystal, for its lattice, in the DFT code (4 atoms): 7 s on 16 vCPUs (AMD EPYC).", "rev-vdW-DF2 single point, with a search for lower electronic states, in the DFT code, 2 runs (108 to 109 atoms): 110 to 133 s each on 8 vCPUs (AMD EPYC).", "RPBE+D4 stresses of the perfect crystal, for its lattice, in the DFT code (4 atoms): 8 s on 16 vCPUs (AMD EPYC).", "RPBE+D4 single point, with a search for lower electronic states, in the DFT code, 2 runs (108 to 109 atoms): 135 to 284 s each on 8 vCPUs (AMD EPYC, Intel Xeon).", "r²SCAN+rVV10 single point, with a search for lower electronic states, in the DFT code, 10 runs (136 to 137 atoms): 240 to 1,066 s each on 16 vCPUs (AMD EPYC, Intel Xeon).", "rev-vdW-DF2 single point, with a search for lower electronic states, in the DFT code, 4 runs (136 to 137 atoms): 192 to 930 s each on 16 vCPUs (AMD EPYC, Intel Xeon).", "rev-vdW-DF2 single point, with a search for lower electronic states, in the DFT code (136 atoms): 16 s on one H200.", "RPBE+D4 single point, with a search for lower electronic states, in the DFT code, 4 runs (136 to 137 atoms): 180 to 1,646 s each on 16 vCPUs (AMD EPYC 9R45, Intel Xeon).", "RPBE+D4 single point, with a search for lower electronic states, in the DFT code (136 atoms): 15 s on one H200.", "r²SCAN+rVV10 single point, with a search for lower electronic states, in the DFT code (136 atoms): 38 s on one H200."]}